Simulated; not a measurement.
{"formula": "YZrNbN3", "space_group": "P2_1/m", "property": "plasma frequency and Fermi velocity", "method": {"name": "r²SCAN", "program": "The DFT code and BoltzTraP2 26.3.1", "known_error": "In our tests on 28 metals, its plasma frequencies missed the measured ones by 13% in the median and were mostly too high, most of all in the magnets Fe and FeSn, at 1.7 and 2.6 times the measured."}, "notes": ["BoltzTraP2 interpolated the bands from 980 irreducible k-points. The sums over the Fermi surface are at 300 K, without spin–orbit coupling. The plasma frequency is Drude's, unscreened. All electrons are taken to have one mean free path λ, which isn't calculated. Correlations that make electrons heavier are left out."], "values": {"plasma_frequency_eV": 2.51, "rms_fermi_velocity_1e5_m_per_s": 3.21, "resistivity_times_mean_free_path_1e-16_ohm_m2": 26.0, "lowest_plasma_frequency_eV": 1.7, "highest_plasma_frequency_eV": 3.16, "resistivity_times_mean_free_path_along_best_axis_1e-16_ohm_m2": 16.4, "resistivity_times_mean_free_path_along_worst_axis_1e-16_ohm_m2": 54.8}, "structure": {"cell": {"a": 5.629, "b": 3.243, "c": 8.382, "beta": 103.01}, "sites": [["Y", "2e", 0.1473, 0.25, 0.1891], ["Zr", "2e", 0.7318, 0.25, 0.4491], ["Nb", "2e", 0.3772, 0.25, 0.8683], ["N", "2e", 0.0573, 0.25, 0.6612], ["N", "2e", 0.5412, 0.25, 0.6555], ["N", "2e", 0.7601, 0.25, 0.0066]], "relaxed_in": "r²SCAN", "starting_structure": "a calculated one from the Alexandria database"}, "ground_state": {"method": "r²SCAN", "program": "dft", "energy_above_hull_meV_per_atom": 42, "magnetic_order": "none"}, "notes_on_the_results": {"notes": ["The plasma frequency is 3.16 eV along b, 2.47 at 13° from [10−1] and 1.70 at 10° from [101], with a root mean square of 2.51. On their own k-mesh, these sums have 0.29 states per eV and atom at the Fermi level.", "The resistivity times λ is 16.4 × 10⁻¹⁶ Ω m² along b, 27.7 at 15° from [10−1] and 54.8 at 8° from [101], with a harmonic mean of 26.0."]}, "run_times": {"this_property": ["r²SCAN single point with band energies, 5 runs (12 atoms, 288 k-points): from 12 s (bands at 144 k-points) to 19 s (bands at 980 k-points) on 16 vCPUs (AMD EPYC), summing to 74 s.", "BoltzTraP2, band interpolation and Boltzmann transport, 3 runs (12 atoms, 3 bands): from 3 s (144 irreducible k-points) to 6 s (980 irreducible k-points) on 4 vCPUs (AMD EPYC), summing to 12 s.", "Together these used 21 vCPU-minutes."]}}